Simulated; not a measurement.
{"formula": "MgRh6In5", "space_group": "Cmmm", "property": "orbital make-up of the electronic states", "method": {"name": "r²SCAN, with Löwdin's projections of the states", "program": "our DFT code", "known_error": "In our tests on 61 crystals, our DFT code and VASP agreed within 0.05 eV on a centre and 1 point on a share nine times in ten, but another choice of orbitals often changes a share by 10 to 60% of itself, and typically moves a centre by 0.1 eV, or by 0.3 for an early metal's d and 0.7 for a metal's p."}, "notes": ["Our DFT code projects the states on free atoms' orbitals, made orthogonal by Löwdin's method, and our own script averages over energy, so counts and shares are approximate.", "A shell's centre is the mean energy of the middle 80% of its filled states, over all its element's atoms, and its marks are the means around their 10% and 90% points. Its count includes its share of the bonds, so a formally empty shell has one too.", "Energies are from the Fermi level, and states are counted down to −12 eV, or −17 for In 5s and In 5p. A shell may have gaps between its marks, so its centre is a mean and needn't be a level. Weight in a distant band can pull a mark far out, and the centre too.", "Densities of states are of both spins, and are converged to about 5%, except beside narrow peaks and in dips. Those at the Fermi level are averaged over about 0.1 eV, so beside a steep edge they take in its tail.", "The rest of the states lies in shells that aren't named, such as most elements' outer s, or in no orbital, as between the atoms. Most metals' empty p shells aren't projected on, so their neighbours' counts and shares take in part of that weight.", "These states are calculated without spin–orbit coupling, which would split In 5p."], "values": {"filled_shells": {"Rh 4d": {"electrons_per_atom": 8.5, "centre_eV": -2.51, "lower_mark_eV": -4.4, "upper_mark_eV": -1.3}, "In 5s": {"electrons_per_atom": 1.0, "centre_eV": -6.93, "lower_mark_eV": -9.1, "upper_mark_eV": -4.1}, "In 5p": {"electrons_per_atom": 2.1, "centre_eV": -4.08, "lower_mark_eV": -7.6, "upper_mark_eV": -1.5}}, "states_at_the_fermi_level_per_eV_per_atom": 0.2, "mean_states_per_eV_per_atom_in_ranges_from_the_fermi_level": {"−1.5 to 0 eV": 0.53, "−0.3 to 0 eV": 0.17, "0 to 0.3 eV": 0.36, "0 to 1.5 eV": 0.42}, "shares_at_the_fermi_level_percent": {"Rh 4d": 64, "In 5p": 27, "In 5s": 2, "the rest": 8}, "states_at_the_fermi_level_per_eV_per_atom_of_its_element": {"Rh 4d": 0.26, "In 5s": 0.01, "In 5p": 0.13}}, "structure": {"cell": {"a": 4.501, "b": 13.506, "c": 6.38}, "sites": [["Mg", "2a", 0, 0, 0], ["Rh", "4l", 0, 0.5, 0.2522], ["Rh", "8n", 0, 0.1674, 0.249], ["In", "2d", 0, 0, 0.5], ["In", "4i", 0, 0.3369, 0], ["In", "4j", 0, 0.3333, 0.5]], "relaxed_in": "r²SCAN", "starting_structure": "a calculated one from the Alexandria database"}, "ground_state": {"method": "r²SCAN", "program": "our DFT code", "energy_above_hull_meV_per_atom": 0, "magnetic_order": "none"}, "notes_on_the_results": {"notes": ["Within 1.5 eV of the Fermi level the density of states, per eV and atom and averaged over about 0.1 eV, is highest (1.95) at the lower end of that range. Within 1.5 eV of the Fermi level it is lowest (0.17) at −0.20 eV."]}, "run_times": {"this_property": ["Our DFT code, r²SCAN single point with density of states (12 atoms, 384 k-points, 2,475-point k-mesh for the density of states): 48 s on 16 vCPUs (AMD EPYC)."]}}